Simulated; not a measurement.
{"kind": "a ferroelectric domain wall's energy and its barrier to moving", "material": "AlN", "phase": "wurtzite (P6₃mc), whose non-polar parent has flat hexagonal layers. That phase is assumed, and needn't be the stable one, nor switch in practice", "condition": "on its own relaxed lattice", "wall": "180° wall on (21-30), an IDB* with a kink every 2½ cells, whose step moves those kinks", "method": "Plane-wave PAW DFT at 0 K, with no applied field and no zero-point energy, in our DFT code, whose builds are named with the runs below. The main method is r²SCAN+rVV10, on whose forces the structures were relaxed. The periodic cell has 108 sites and two walls, and is 27 Å long. Its first two vectors are the single domain's, and its third was free. The two domains were joined at a plane and relaxed, from 3 starts. The learned potential PET-MAD then relaxed 15 shaken or shifted copies of one wall, and found no other low form that passed our tests. The step is a climbing elastic band of 7 images, on which one wall moves by 1.02 Å to its next like place, everywhere at once. PET-MAD relaxed 4 starting paths, and DFT 1 of them, with steps that the potential proposed. All that was done again in r²SCAN and PBEsol, each from its own relaxed crystal. The values in LDA and HSE06 are single points on the main method's structures, stretched to each one's own lattice, which tend to agree better than separate relaxations would. Our DFT code's energies are on a 4×3×1 k-mesh through Γ, where the relaxations had it shifted, at a cutoff of 540 eV (510 in HSE06). Its search for lower electronic states was on for each of those points, which were closed shells, without spin. A real wall moves far more easily, by small nuclei and with the help of heat.", "numerical_checks": "In a few early wurtzites and PbTiO₃, VASP's wall energies and barriers on the same structures lay within 3% of these. In 19 walls a search three times as wide changed no energy by over 0.1%, and lowered no barrier by over 3.4 mJ/m² (7%). In short cells of 17 wurtzites and PbTiO₃ the RPA's wall energies lay 3 to 14% over r²SCAN's, and its barriers within 9%. In AgI, CuI and CuBr its energies were 25 to 290% higher, and its barriers up to 41%. In nine fluorites its energies lay within 3%, but for the Pbca wall's, which were about 10 mJ/m² (35 to 71%) lower, and its barriers were up to 54% higher. In longer cells GaN's values moved by under 1%, and the energy and barrier of PbTiO₃'s 90° wall by 1.5 and 11%.", "series": ["Domain walls in AlN, on its own relaxed lattice, changing the wall", "The 180° wall on (21-30), an IDB* with a kink every 2½ cells, whose step moves those kinks, in bulk AlN that is strained across its polar axis, changing the biaxial strain", "The 180° wall on (21-30), an IDB* with a kink every 2½ cells, whose step moves those kinks, in crystals of the wurtzite family on their own lattices, changing the crystal"], "lab_check": "No measured barrier or binding energy was found, nor any directly measured wall energy, so those are unchecked. The main method met five of six marks on walls' structure and gap, which were set beforehand. At GaN's (10-10) wall one domain's Ga layers lie 7.5 pm along c from the other's N layers, against a measured 8 ± 1 (7% less), and the wall expands by 4.7 pm, against 0 ± 4, which is the miss (1.7% of the planes' spacing; Labat et al., doi:10.1021/acsnano.5b03857). That plane is lower than (11-20), as is seen. The gap there is unchanged within 0.4%, where luminescence suggests a fall of 0.55% (arXiv:1607.04036). That met its mark only barely, so small changes of a gap shouldn't be trusted. In GaN with 31% Sc, the steps between facing columns are 2% larger for the metals, and 15% smaller for N, than those imaged in a film that its authors modelled at that share (arXiv:2312.08645).", "wall_energy_mJ_per_m2": {"r²SCAN+rVV10": 292.4, "r²SCAN": 278.4, "PBEsol": 287.6, "LDA": 302.9, "HSE06": 283.0}, "barrier_to_one_step_mJ_per_m2": {"r²SCAN+rVV10": 200.9, "r²SCAN": 201.0, "PBEsol": 183.2, "LDA": 193.3, "HSE06": 198.3}, "agreement": "The methods agree on the sign of the wall's energy, and span 8% of the largest value. The methods agree on the sign of the barrier, and span 9% of the largest value.", "frame": "The wall lies in the xy plane, with the domain A above it and B below, and a step moves it upwards, so that B grows. From the non-polar parent, A's cations are shifted against its anions towards +x, and B's towards −x, and at a 90° wall both towards +z as well. A row is a line of atoms along x.", "in_r²SCAN+rVV10": {"single_domain": {"lattice_Å": {"a": 3.104, "c": 4.973}, "change_of_polarisation_as_the_wall_passes_by_Berry_phases_µC_per_cm2": 269.7}, "expansion_across_the_wall_pm": 4, "offset_of_A's_cation_lattice_from_B's_along_x_and_y_pm": [69, 0], "rows_across_the_wall": {"columns": "element, height above the wall (Å), shift along x (Å) from the middle of its three anions in the basal plane and the two along c", "rows": ["Al -6.4 -0.588", "Al -5.8 -0.588", "Al -5.4 -0.588", "Al -4.7 -0.587", "Al -4.4 -0.591", "Al -3.7 -0.589", "Al -3.4 -0.591", "Al -2.7 -0.591", "Al -2.4 -0.593", "Al -1.7 -0.592", "Al -1.4 -0.479", "Al -0.7 -0.479", "Al -0.3 -0.480", "Al 0.3 0.480", "Al 0.7 0.479", "Al 1.4 0.479", "Al 1.7 0.592", "Al 2.4 0.593", "Al 2.7 0.591", "Al 3.4 0.591", "Al 3.7 0.589", "Al 4.4 0.591", "Al 4.7 0.587", "Al 5.4 0.588", "Al 5.8 0.588", "Al 6.4 0.588", "Al 6.8 0.588"]}, "bonds_and_charges": {"about": "An ion's neighbours are the counter-ions within 1.27 times the mean of its three shortest bonds.", "in_a_domain": {"Al": {"ions_by_number_of_neighbours": {"4": 2}, "shortest_mean_longest_bond_Å": [1.886, 1.889, 1.898], "least_and_most_Bader_charge": [2.5, 2.5]}, "N": {"least_and_most_Bader_charge": [-2.5, -2.5]}}, "within_2.9_Å_of_the_wall": {"Al": {"ions_by_number_of_neighbours": {"4": 12}, "shortest_mean_longest_bond_Å": [1.854, 1.883, 1.92], "least_and_most_Bader_charge": [2.5, 2.51]}, "N": {"least_and_most_Bader_charge": [-2.51, -2.5]}}, "the_same_at_the_top_of_the_step": {"Al": {"ions_by_number_of_neighbours": {"3": 1, "4": 10}, "shortest_mean_longest_bond_Å": [1.839, 1.879, 1.962], "least_and_most_Bader_charge": [2.49, 2.51]}, "N": {"least_and_most_Bader_charge": [-2.52, -2.48]}}}, "step": {"wall's_area_in_the_cell_Å2": 40.8, "images'_energies_meV": [0, 199, 450, 512, 404, 512, 453, 202, 0], "share_of_the_step's_dipole_by_formal_charges": [0.0, 0.12, 0.23, 0.32, 0.5, 0.68, 0.76, 0.88, 1.0], "furthest_move": "Al, by 0.67 Å", "order": "The cell's 2 moving rows go one after another.", "field_that_would_tilt_every_image_below_the_start_to_first_order_MV_per_cm": 27.0}}, "in_r²SCAN": {"lattice_Å": {"a": 3.107, "c": 4.979}, "change_of_polarisation_as_the_wall_passes_by_Berry_phases_µC_per_cm2": 269.3}, "in_PBEsol": {"lattice_Å": {"a": 3.113, "c": 4.983}, "change_of_polarisation_as_the_wall_passes_by_Berry_phases_µC_per_cm2": 267.3}, "band_edges": {"about": "On the k-mesh, with the potentials lined up in the middles of the domains.", "r²SCAN+rVV10": {"gap_of_a_single_domain_eV": 4.894, "gap_of_the_cell_with_walls_eV": 4.77, "shifts_of_its_valence_and_conduction_edges_eV": [0.1, -0.02]}, "HSE06": {"gap_of_a_single_domain_eV": 5.629, "gap_of_the_cell_with_walls_eV": 5.509, "shifts_of_its_valence_and_conduction_edges_eV": [0.1, -0.02]}}, "structure_in_r²SCAN+rVV10": {"about": "The atoms within 5.5 Å of the plane where the domains were joined, in Å.", "cell": [[4.973, 0.0, 0.0], [0.0, 8.212, 0.0], [0.0, 2.931, 27.502]], "atoms": ["Al 2.059 4.692 -5.436", "N 0.161 4.692 -5.436", "Al -0.426 0.000 -4.755", "N 2.647 0.000 -4.756", "Al 2.058 1.760 -4.423", "N 0.161 1.761 -4.420", "Al -0.427 5.279 -3.744", "N 2.647 5.276 -3.743", "Al 2.057 7.034 -3.406", "N 0.161 7.037 -3.401", "Al -0.429 2.345 -2.722", "N 2.652 2.349 -2.729", "Al 2.056 4.103 -2.385", "N 0.165 4.101 -2.389", "Al -0.432 7.630 -1.702", "N 2.654 7.623 -1.711", "Al 2.071 1.162 -1.405", "N 0.151 1.164 -1.396", "Al -0.417 4.720 -0.717", "N 2.640 4.707 -0.715", "Al 2.070 6.439 -0.380", "N 0.155 6.451 -0.374", "Al 0.255 1.773 0.382", "N 2.170 1.760 0.376", "Al 2.741 3.491 0.718", "N -0.316 3.505 0.716", "Al 0.253 7.050 1.406", "N 2.173 7.047 1.398", "Al 2.756 0.581 1.704", "N -0.330 0.588 1.713", "Al 0.269 4.108 2.386", "N 2.160 4.110 2.390", "Al 2.754 5.866 2.724", "N -0.327 5.862 2.731", "Al 0.267 1.177 3.408", "N 2.164 1.175 3.403", "Al 2.752 2.933 3.745", "N -0.323 2.935 3.744", "Al 0.267 6.451 4.424", "N 2.163 6.450 4.422", "Al 2.750 8.211 4.757", "N -0.323 8.211 4.758", "Al 0.265 3.519 5.437", "N 2.163 3.519 5.437"]}, "run_times": ["r²SCAN+rVV10 relaxation of the unit cell in our DFT code, with starts or steps proposed by the learned potential PET-MAD, and its Berry phases (4 atoms): 26 s on 8 vCPUs (AMD EPYC).", "r²SCAN+rVV10 relaxations and elastic bands of a clean wall in our DFT code, with starts or steps proposed by the learned potential PET-MAD (108 atoms): 710 s on 8 vCPUs (AMD EPYC).", "r²SCAN+rVV10 single points in our DFT code, with a search for lower electronic states (108 atoms): 142 s on 8 vCPUs (AMD EPYC).", "LDA relaxation of the unit cell in our DFT code, with starts or steps proposed by the learned potential PET-MAD, and its Berry phases (4 atoms): 17 s on 8 vCPUs (AMD EPYC).", "LDA single points in our DFT code, with a search for lower electronic states (108 atoms): 49 s on 8 vCPUs (AMD EPYC).", "HSE06 relaxation of the unit cell in our DFT code, with starts or steps proposed by the learned potential PET-MAD (4 atoms): 19 s on 8 vCPUs (AMD EPYC).", "HSE06 single points in our DFT code, with a search for lower electronic states (108 atoms): 33 s on one H200.", "r²SCAN relaxation of the unit cell in our DFT code, with starts or steps proposed by the learned potential PET-MAD, and its Berry phases (4 atoms): 22 s on 8 vCPUs (AMD EPYC).", "r²SCAN relaxations and elastic bands of a clean wall in our DFT code, with starts or steps proposed by the learned potential PET-MAD (108 atoms): 1,834 s on 8 vCPUs (AMD EPYC).", "r²SCAN single points in our DFT code, with a search for lower electronic states (108 atoms): 73 s on 8 vCPUs (AMD EPYC).", "PBEsol relaxation of the unit cell in our DFT code, with starts or steps proposed by the learned potential PET-MAD, and its Berry phases (4 atoms): 20 s on 8 vCPUs (AMD EPYC).", "PBEsol relaxations and elastic bands of a clean wall in our DFT code, with starts or steps proposed by the learned potential PET-MAD (108 atoms): 849 s on 8 vCPUs (AMD EPYC).", "PBEsol single points in our DFT code, with a search for lower electronic states (108 atoms): 54 s on 8 vCPUs (AMD EPYC)."]}